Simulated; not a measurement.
{"formula": "La2CoInO6", "space_group": "P2_1/c", "property": "relaxed structure and formation energy", "method": {"name": "r²SCAN+U (U = 2.3 eV on Co)", "program": "dft", "known_error": "On oxides and halides with a U in our tests, it missed measured formation enthalpies by 0.03 eV per atom and volumes by 1% on average. Its competing phases and elements may have used any of our builds. Put on one zero, their energies agreed within 0.13 meV per atom in nine of ten, but about one magnetic run in fifty ended in another state."}, "notes": ["A learned potential took the relaxation's first steps, and DFT finished it. No distortion of lower symmetry was looked for, except any that an order of spins or orbitals brings, so the crystal may be unstable against one.", "The hull is built from a list of measured and predicted phases of these elements, in the same method. Most of those were relaxed by a learned potential and then loosely by DFT, which in a few left the potential's cell as it was.", "The energies of the metals with a U, and of O₂, F₂ and Cl₂, each have a shift that is fitted to measured formation enthalpies.", "A label such as O1 counts that element's sites, in the structure's order.", "Our list of phases has no other structure of this formula, so none was compared.", "In a compound of low-spin Fe, Co or Ni without moments, the gap in r²SCAN+U can be too wide as well as too narrow."], "values": {"formation_energy_eV_per_atom": -2.689, "energy_above_hull_meV_per_atom": 28, "band_gap_eV": 2.55, "gap_is_direct": false, "least_direct_gap_eV": 2.58, "density_g_per_cm3": 7.27, "volume_Å3_per_atom": 12.5, "magnetic_order": "none", "dimensions_of_bonding": 3, "is_polar": false, "nearest_neighbours_Å": {"Co–O": 1.94, "In–O": 2.14, "La–O": 2.4}, "neighbours": {"La": "8 O at 2.40 to 2.85 Å [2 more O at 3.20 to 3.24 Å]", "Co": "6 O at 1.94 Å [CoO₆ octahedron]", "In": "6 O (4 at 2.14 and 2 at 2.15 Å) [InO₆ octahedron]", "O1": "1 Co at 1.94 Å, 1 In at 2.15 Å (Co–O–In 152°) and 3 La (1 at 2.43, 1 at 2.65 and 1 at 2.81 Å)", "O2": "1 Co at 1.94 Å, 1 In at 2.14 Å (Co–O–In 154°) and 3 La (1 at 2.43, 1 at 2.65 and 1 at 2.85 Å)", "O3": "1 Co at 1.94 Å, 1 In at 2.14 Å (Co–O–In 152°) and 2 La at 2.40 and 2.54 Å"}, "shortest_distances_of_other_pairs_Å": {"La–Co": 3.27, "La–In": 3.28, "La–La": 3.89, "Co–In": 3.96}, "lowest_mixture_of_other_formulas": [{"formula": "LaCoO3", "space_group": "R-3c", "share_of_atoms": 0.5, "formation_energy_eV_per_atom": -2.546, "structure_is_from": "the Materials Project"}, {"formula": "LaInO3", "space_group": "Pnma", "share_of_atoms": 0.5, "formation_energy_eV_per_atom": -2.887, "structure_is_from": "the Materials Project"}], "energy_above_that_mixture_meV_per_atom": 28}, "structure": {"cell": {"a": 5.593, "b": 5.638, "c": 9.658, "beta": 124.84}, "sites": [["La", "4e", 0.2393, 0.0384, 0.7491], ["Co", "2a", 0, 0, 0], ["In", "2d", 0.5, 0, 0.5], ["O", "4e", 0.1507, 0.224, 0.4527], ["O", "4e", 0.2298, 0.7007, 0.4551], ["O", "4e", 0.3217, 0.0206, 0.2365]], "relaxed_in": "r²SCAN+U (U = 2.3 eV on Co)", "before_relaxation": {"source": "a calculated one from the Alexandria database", "space_group": "P2_1/c", "cell": {"a": 5.617, "b": 5.728, "c": 9.716, "beta": 124.64}, "sites": [["La", "4e", 0.2368, 0.047, 0.7493], ["Co", "2a", 0, 0, 0], ["In", "2d", 0.5, 0, 0.5], ["O", "4e", 0.1404, 0.2199, 0.4482], ["O", "4e", 0.2317, 0.6956, 0.4517], ["O", "4e", 0.329, 0.0275, 0.2361]]}}, "notes_on_the_results": {"notes": ["Through its 8 O, La shares faces with 1 Co and 1 In, edges with 4 La, 2 Co and 2 In, and corners with 6 La, 1 Co and 1 In. Through its 6 O, Co shares faces with 2 La, edges with 4 La, and corners with 2 La and 6 In. Through its 6 O, In shares faces with 2 La, edges with 4 La, and corners with 2 La and 6 Co.", "The formation energy is relative to double hcp La, Co's fitted energy, tetragonal In and O₂'s fitted energy.", "This is the lowest state found from six collinear starts. With the two compared states relaxed and with the full k-points, this state lies 113 meV per Co below parallel spins. Of the final runs with clear moments, the lowest is antiferromagnetic, with moments of up to 3.0 μB, and lies 99 meV per Co above the ground state.", "Occupations of the d shells' natural orbitals, out of 1 for each spin, with U = 2.3 eV on Co: Co, 1.00, 0.99 × 2, 0.32 × 2 in both spins.", "A run that starts from free atoms' orbitals, with high parallel spins, ends instead in another insulating state with moments of 3.0 μB. That lies 41 meV per atom above the lowest state that a search of the orbitals finds, with both on a starting guess that a learned potential had relaxed and DFT hadn't.", "The band gap is indirect, from the zone-boundary point k = (0.5, 0.5, −0.5) to Γ. The least direct gap lies at the zone-boundary point k = (0.5, 0.5, −0.5). Here k is in the reciprocal axes of the conventional cell."]}, "run_times": {"relaxation_and_ground_state": ["The learned potential PET-OMat, first guess at the structure, which DFT may not use (20 atoms): 7 s on 4 vCPUs (Intel Xeon).", "r²SCAN+U single point, 5 runs (20 atoms): from 8 s (24 k-points, light settings) to 61 s (36 k-points, spin-polarised) on 4 vCPUs (Intel Xeon), summing to 3.6 min.", "r²SCAN+U single point, 9 runs: from 11 s (20 atoms, 72 k-points, spin-polarised, light settings) to 2.2 min (40 atoms, 84 k-points, spin-polarised) on 16 vCPUs, summing to 5.1 min.", "r²SCAN+U search for the lowest filling of the orbitals, 2 runs (20 atoms, spin-polarised, light settings): 5.8 min (8 k-points) and 7.9 min (12 k-points) on 4 vCPUs (Intel Xeon).", "r²SCAN+U relaxation, 4 runs: from 16 s (20 atoms, 36 k-points, spin-polarised, 5 steps) to 61 s (40 atoms, 16 k-points, spin-polarised, 9 steps) on 16 vCPUs, summing to 2.1 min.", "r²SCAN+U single point with band energies, 2 runs (20 atoms, 150 k-points): 8 s (bands at 20 k-points) and 11 s (bands at 92 k-points) on 16 vCPUs (AMD EPYC).", "Together these used 3.2 vCPU-hours."]}}